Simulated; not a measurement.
{"formula": "C4H4BrCu3N6", "space_group": "P-1", "property": "spin–orbit splittings at the band edges", "method": {"name": "r²SCAN with spin–orbit coupling", "program": "dft", "known_error": "In our tests on 11 semiconductors with no atom heavier than tellurium, r²SCAN's split-off energies were typically 5% under the measured ones (in Carrier and Wei, arXiv:cond-mat/0403409), while its gaps are usually too narrow, and its spin splittings have had only one test against measurement (Sakano et al., arXiv:1205.3005)."}, "notes": ["The bands, and so the gap, were made self-consistent with spin–orbit coupling, with no atom moved.", "The crystal has an inversion, which with time reversal keeps every level twofold, so no band's spins are split.", "Coordinates of k are in the reciprocal axes of the conventional cell.", "The remaining notes are on the crystal's structure and ground state.", "r²SCAN binds monovalent Cu in halides too weakly against divalent Cu and the metal, by 0.3 to 0.5 eV for each Cu atom in our tests against measurement. So it makes the real CuCl, CuBr and CuI unstable, and halides with less Cu too stable.", "r²SCAN+rVV10 puts Cu's and Ag's filled d levels too high, so such a compound's gap is typically 0.6 to 1.1 eV too narrow, and can close."], "caution": "The crystal's structure or ground state is in some doubt; see the notes after the results.", "structure": {"cell": {"a": 7.162, "b": 8.592, "c": 14.029, "alpha": 85.28, "beta": 83.91, "gamma": 81.84}, "sites": [["Cu", "2i", 0.0342, 0.1492, 0.1931], ["Cu", "2i", 0.139, 0.0911, 0.6855], ["Cu", "2i", 0.2083, 0.4069, 0.0716], ["Cu", "2i", 0.2996, 0.5121, 0.4769], ["Cu", "2i", 0.3192, 0.9303, 0.2885], ["Cu", "2i", 0.3845, 0.8639, 0.84], ["C", "2i", 0.0062, 0.6473, 0.191], ["C", "2i", 0.1101, 0.6537, 0.6434], ["C", "2i", 0.2018, 0.9632, 0.0255], ["C", "2i", 0.2315, 0.8272, 0.5493], ["C", "2i", 0.2931, 0.208, 0.404], ["C", "2i", 0.3029, 0.6483, 0.1848], ["C", "2i", 0.3166, 0.1494, 0.9408], ["C", "2i", 0.4683, 0.3462, 0.3112], ["N", "2i", 0.0311, 0.7694, 0.2377], ["N", "2i", 0.0784, 0.7856, 0.6881], ["N", "2i", 0.1567, 0.8984, 0.6274], ["N", "2i", 0.1646, 0.0887, 0.0767], ["N", "2i", 0.1723, 0.5684, 0.1565], ["N", "2i", 0.2055, 0.6739, 0.5561], ["N", "2i", 0.2234, 0.7704, 0.2335], ["N", "2i", 0.239, 0.2094, 0.0217], ["N", "2i", 0.2967, 0.9959, 0.9397], ["N", "2i", 0.3546, 0.3504, 0.394], ["N", "2i", 0.3633, 0.1212, 0.3317], ["N", "2i", 0.4778, 0.2104, 0.2719], ["H", "2i", 0.0661, 0.5436, 0.6731], ["H", "2i", 0.1299, 0.3868, 0.8175], ["H", "2i", 0.1587, 0.8495, 0.0479], ["H", "2i", 0.1975, 0.1703, 0.4633], ["H", "2i", 0.3097, 0.8824, 0.4888], ["H", "2i", 0.3861, 0.2153, 0.8824], ["H", "2i", 0.4532, 0.6149, 0.1691], ["H", "2i", 0.4531, 0.5603, 0.7184], ["Br", "2i", 0.2618, 0.5973, 0.9116], ["Br", "2i", 0.39, 0.2664, 0.6419]], "relaxed_in": "r²SCAN+rVV10", "starting_structure": "a measured one from the Crystallography Open Database"}, "values": {"r²SCAN_gap_without_the_coupling_eV": 2.29, "r²SCAN_gap_with_the_coupling_eV": 2.28, "valence_top_at": "zone-boundary point k = (0.5, 0.5, 0)", "conduction_bottom_at": "near k = (0.25, −0.08, 0.25)", "valence_spin_splitting_meV": 0, "valence_spin_splitting_coefficient_α_eV_Å": 0, "conduction_spin_splitting_meV": 0, "conduction_spin_splitting_coefficient_α_eV_Å": 0}, "ground_state": {"method": "r²SCAN+rVV10", "program": "dft", "energy_above_hull_meV_per_atom": 212, "magnetic_order": "none"}, "notes_on_the_results": {"notes": ["Without the coupling, neither edge is a threefold level that lies clear of the other bands, so no split-off energy is given.", "The remaining notes are on the crystal's structure and ground state.", "Its volume ends 6% smaller than in the measured structure from which it began."]}, "run_times": {"this_property": ["r²SCAN single point, 2 runs (72 atoms): 12 s (18 k-points) and 28 s (60 k-points) on 16 vCPUs (AMD EPYC).", "r²SCAN single point with band energies, 3 runs (72 atoms, 18 k-points): from 12 s (bands at 15 k-points) to 27 s (bands at 60 k-points) on 16 vCPUs (AMD EPYC), summing to 56 s.", "r²SCAN+SOC single point with band energies (72 atoms, 18 k-points, with a search for the band edges over many further k-points): 53 s on 16 vCPUs (AMD EPYC).", "Together these used 40 vCPU-minutes."]}}